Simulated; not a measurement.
{"material": "amorphous SiO₂/largely crystalline HfO₂ with an oxide layer of 75% Ce and 25% Sr", "family": "dipole layers between amorphous silica and largely crystalline hafnia", "design": {"dopant": "Sr", "codopant": "Ce", "share": 75}, "added_cations_1e14_per_cm2": {"Ce": 5.44, "Sr": 1.81}, "method": "Learned potentials made this structure. NEP89 quenched the two films, and PET-MAD relaxed them, and then, with every mass set to 25 u, melted the middle of the stack at 5000 K, held it at 3200 K for 4.5 ps, cooled it to 1400 K in 9 ps and then to 100 K, and relaxed it. r²SCAN at 500 eV (PAW, Γ point, dipole correction) then relaxed it for up to 12 steps, towards 0.12 eV/Å. Atoms tagged 0 stayed where the potentials put them, and those tagged 2 moved as one body. The undoped stacks' and crystalline oxides' values were calculated beforehand in the DFT code, with the same PAW files. A threshold shift is the vacuum step of a blank, which is the same stack with a layer of HfO₂, less this stack's.", "check_against_measurements": "This method missed its check: for six elements, differences between mean shifts were 0.32 V off, where 0.25 was allowed and predicting no change gives 0.44. That supports a large change's direction, and not its size. The other quantities are unchecked. No measured shift was compared for Ce. Measured with Sr alone, in other stacks: the most negative of five caps of unknown dose (Kirsch et al., Applied Physics Letters, 2008), whose shifts were 0.25 to 0.6 V in size (Sivasubramani et al., VLSI Symposium 2007).", "limits": "There is no silicon channel, gate metal or fixed charge, and the layer was put at the interface by hand. The potentials have no explicit long-range electrostatics. PET-MAD's energies favour large dipoles more than r²SCAN's do, so it probably exaggerates differences between layers. The slab's free faces can set its gap. The melt's height is fixed by an assumed volume for each oxide, which the added thickness mostly repeats.", "note": "This is one small glass. Its step scatters from glass to glass by 0.6 to 1.2 V, depending on the layer, so only the mean of many is a prediction. A state's shares are as the DFT code divides it among the atoms, and another division would give other shares.", "zero_of_the_shifts": "The blank only adds HfO₂ to HfO₂, which should shift nothing, yet its vacuum step lies 0.26 ± 0.05 V from that of the stack with no layer, for an unknown cause. So the zero of these shifts is unsure by about that much, and those from the blank were mostly more negative than the measured ones.", "threshold_shift_of_all_cells_V": {"mean": -0.599, "standard_error": 0.063, "cells": 122, "mean_from_the_stack_with_no_layer": -0.347}, "r2SCAN": {"vacuum_step_hafnia_less_silica_eV": -0.942, "slab_gap_eV": 1.475, "highest_filled_state_shares": {"O": 0.95, "Si": 0.0, "Hf": 0.05, "Ce": 0.0, "Sr": 0.0}, "lowest_empty_state_shares": {"O": 0.05, "Si": 0.0, "Hf": 0.0, "Ce": 0.95, "Sr": 0.0}, "threshold_shift_V": -0.288, "largest_force_left_eV_per_angstrom": 0.744, "dopants": {"Ce": {"effective_coordination_number": 5.93, "oxygen_bond_angstrom": 2.288, "share_of_its_oxygens_on_Si": 0.23, "share_of_its_oxygens_on_Hf": 0.77}, "Sr": {"effective_coordination_number": 4.13, "oxygen_bond_angstrom": 2.46, "share_of_its_oxygens_on_Si": 0.25, "share_of_its_oxygens_on_Hf": 0.75}}, "Si_O_Si_bridges": 44, "oxygens_on_one_Si": 8, "O_O_bonds": 0}, "structure_from_the_learned_potentials": {"cell_angstrom": [10.5, 10.5, 30.0], "elements": "O Si O O Si Si O O O O O Si O Si O Si O O Si O O O O Si Si O Si O Si O Si O O O Si Si O O Si O O O Si O Si O Si Si Si O O O Si Si O O O Si O O O O O O O Si O O O O O O O O O Hf Hf O O O O O O O O Hf O O O O O O O Hf O O O O O O Hf Hf O O O O Hf O Hf Hf O O O Hf Hf O O O O Hf O O O Hf O Hf O O O Hf Hf Hf O Hf O Hf O Hf Hf Hf Hf O O Hf O Ce O O Ce Ce Ce O Sr O O Ce Ce O Sr O O O O O O O", "tags": "1000001100100110001011011011110010101011100100010011000011100010000010102122111222221221122212122111122111111221111212211121222222222211112211111111111111111111111111", "positions_angstrom": [[8.418, 9.155, 9.911], [5.124, 1.172, 6.509], [5.323, 3.706, 8.847], [8.865, 1.651, 6.212], [7.66, 2.62, 6.731], [10.136, 1.412, 7.182], [7.121, 8.576, 12.168], [3.268, 0.137, 11.067], [8.237, 4.099, 6.479], [4.528, 6.225, 8.853], [1.405, 6.279, 14.209], [8.641, 9.618, 8.339], [7.549, 8.554, 5.488], [3.04, 0.754, 12.606], [3.169, 2.358, 12.218], [0.167, 6.698, 8.873], [8.772, 8.165, 7.637], [3.753, 8.69, 9.314], [2.7, 9.879, 9.746], [9.89, 0.076, 8.06], [9.826, 4.45, 10.286], [1.48, 0.589, 13.245], [0.75, 8.021, 8.077], [8.888, 5.159, 11.423], [0.539, 8.278, 11.345], [2.434, 0.303, 8.373], [7.547, 7.987, 10.735], [7.998, 6.422, 10.938], [2.387, 3.395, 11.251], [3.291, 4.216, 10.195], [5.025, 7.752, 8.898], [9.002, 6.321, 5.669], [6.406, 2.002, 10.594], [10.246, 2.674, 8.211], [0.921, 0.238, 14.746], [6.013, 2.256, 9.044], [2.107, 6.95, 16.622], [3.163, 4.462, 7.45], [10.218, 2.927, 9.837], [1.761, 4.513, 12.231], [4.994, 5.631, 15.527], [3.552, 1.296, 6.129], [1.809, 5.321, 7.148], [10.07, 8.744, 12.538], [9.44, 5.14, 6.697], [1.423, 5.681, 8.701], [2.34, 0.419, 6.763], [1.077, 5.864, 12.7], [8.935, 7.883, 6.028], [7.305, 10.165, 7.615], [1.288, 9.331, 10.37], [9.924, 5.661, 12.618], [4.047, 4.688, 8.842], [1.264, 8.144, 6.528], [5.156, 1.198, 8.147], [0.493, 4.634, 6.427], [6.168, 7.896, 9.95], [7.786, 2.329, 11.454], [9.102, 1.987, 10.538], [9.471, 5.82, 8.175], [0.996, 1.225, 6.357], [10.416, 8.448, 5.624], [7.912, 3.925, 11.896], [2.024, 6.709, 6.281], [6.22, 2.295, 6.019], [6.49, 9.203, 6.566], [7.465, 2.416, 8.335], [5.609, 8.139, 7.422], [10.293, 7.22, 10.319], [2.268, 9.375, 6.241], [1.199, 2.635, 10.429], [5.518, 10.246, 5.832], [4.431, 5.124, 24.463], [1.526, 9.303, 15.238], [6.916, 10.373, 22.695], [8.39, 3.374, 24.082], [4.445, 6.728, 20.03], [5.492, 8.681, 20.838], [0.228, 3.547, 18.402], [1.666, 3.37, 22.696], [4.433, 8.622, 24.459], [6.913, 3.374, 22.699], [9.638, 3.382, 22.495], [4.434, 1.623, 24.46], [5.475, 3.358, 18.782], [5.801, 5.124, 22.99], [4.391, 10.375, 22.502], [3.19, 5.182, 20.269], [8.832, 8.444, 19.972], [1.666, 6.87, 22.698], [1.991, 1.618, 24.51], [9.686, 1.625, 24.448], [7.381, 8.905, 17.528], [0.552, 5.121, 22.981], [0.109, 1.705, 20.776], [7.245, 8.624, 24.51], [1.99, 5.118, 24.511], [7.045, 4.846, 17.132], [8.795, 5.512, 19.657], [5.48, 1.657, 20.827], [1.242, 5.322, 17.501], [0.555, 8.619, 22.979], [4.387, 6.876, 22.504], [10.081, 8.486, 16.899], [0.569, 8.644, 20.933], [7.983, 0.294, 19.989], [7.004, 8.983, 19.496], [3.021, 2.068, 19.694], [10.07, 10.299, 20.193], [0.556, 1.62, 22.978], [7.246, 1.622, 24.509], [5.587, 0.035, 18.528], [2.724, 3.916, 17.192], [8.725, 10.164, 16.759], [4.195, 3.5, 20.43], [1.991, 8.621, 24.51], [10.143, 0.228, 18.166], [6.915, 6.873, 22.7], [1.668, 10.371, 22.693], [5.152, 0.223, 16.43], [6.498, 7.039, 19.13], [0.855, 6.769, 18.837], [9.684, 5.126, 24.455], [9.86, 3.552, 20.26], [9.686, 8.622, 24.45], [8.392, 6.872, 24.083], [4.386, 3.379, 22.504], [9.638, 6.874, 22.494], [7.244, 5.123, 24.513], [3.136, 3.369, 24.088], [8.392, 10.372, 24.08], [5.803, 1.623, 22.988], [9.642, 10.374, 22.494], [3.138, 10.369, 24.086], [7.813, 1.384, 12.741], [6.933, 5.01, 19.143], [8.127, 7.878, 14.975], [4.712, 4.139, 16.876], [3.138, 6.869, 24.088], [5.804, 8.624, 22.988], [6.793, 1.668, 19.13], [5.729, 5.068, 20.84], [0.447, 5.076, 20.942], [10.097, 6.893, 20.368], [3.198, 0.162, 17.295], [1.726, 1.722, 17.877], [7.949, 3.202, 19.741], [4.853, 8.649, 16.085], [7.981, 9.878, 13.512], [1.747, 8.688, 17.707], [6.198, 7.073, 16.528], [1.674, 7.209, 11.931], [8.839, 3.413, 16.33], [3.402, 8.287, 19.28], [1.702, 10.361, 19.465], [3.775, 10.381, 20.158], [10.173, 7.372, 15.106], [3.988, 0.027, 13.675], [3.337, 8.073, 14.23], [5.02, 2.209, 16.303], [6.978, 10.455, 15.377], [9.752, 10.496, 14.903], [1.086, 1.481, 15.807], [7.836, 1.436, 17.4], [4.733, 5.785, 18.196], [10.211, 5.39, 16.288]]}, "structure_after_r2SCAN": {"cell_angstrom": [10.5, 10.5, 30.0], "elements": "O Si O O Si Si O O O O O Si O Si O Si O O Si O O O O Si Si O Si O Si O Si O O O Si Si O O Si O O O Si O Si O Si Si Si O O O Si Si O O O Si O O O O O O O Si O O O O O O O O O Hf Hf O O O O O O O O Hf O O O O O O O Hf O O O O O O Hf Hf O O O O Hf O Hf Hf O O O Hf Hf O O O O Hf O O O Hf O Hf O O O Hf Hf Hf O Hf O Hf O Hf Hf Hf Hf O O Hf O Ce O O Ce Ce Ce O Sr O O Ce Ce O Sr O O O O O O O", "tags": "1000001100100110001011011011110010101011100100010011000011100010000010102122111222221221122212122111122111111221111212211121222222222211112211111111111111111111111111", "positions_angstrom": [[8.413, 9.17, 9.912], [5.124, 1.172, 6.509], [5.323, 3.706, 8.847], [8.865, 1.651, 6.212], [7.66, 2.62, 6.731], [10.136, 1.412, 7.182], [7.184, 8.543, 12.172], [3.509, 0.13, 11.019], [8.237, 4.099, 6.479], [4.528, 6.225, 8.853], [1.52, 6.204, 14.106], [8.641, 9.618, 8.339], [7.549, 8.554, 5.488], [3.281, 0.901, 12.464], [3.401, 2.452, 12.0], [0.167, 6.698, 8.873], [8.772, 8.165, 7.637], [3.753, 8.69, 9.314], [2.775, 9.909, 9.738], [9.89, 0.076, 8.06], [9.897, 4.458, 10.272], [1.748, 0.654, 13.012], [0.75, 8.021, 8.077], [8.905, 5.17, 11.363], [0.673, 8.233, 11.318], [2.434, 0.303, 8.373], [7.55, 7.984, 10.719], [8.014, 6.414, 10.844], [2.413, 3.421, 11.17], [3.276, 4.408, 10.231], [5.025, 7.752, 8.898], [9.002, 6.321, 5.669], [6.427, 2.0, 10.584], [10.246, 2.674, 8.211], [1.214, 0.355, 14.533], [6.013, 2.256, 9.044], [2.432, 7.141, 16.317], [3.163, 4.462, 7.45], [10.267, 2.929, 9.823], [1.641, 4.31, 12.299], [5.232, 5.957, 15.161], [3.552, 1.296, 6.129], [1.809, 5.321, 7.148], [10.295, 8.708, 12.575], [9.44, 5.14, 6.697], [1.423, 5.681, 8.701], [2.34, 0.419, 6.763], [1.08, 5.773, 12.638], [8.935, 7.883, 6.028], [7.305, 10.165, 7.615], [1.404, 9.357, 10.424], [9.917, 5.658, 12.582], [4.047, 4.688, 8.842], [1.264, 8.144, 6.528], [5.156, 1.198, 8.147], [0.493, 4.634, 6.427], [6.15, 7.916, 9.97], [7.807, 2.36, 11.417], [9.147, 2.005, 10.534], [9.471, 5.82, 8.175], [0.996, 1.225, 6.357], [10.416, 8.448, 5.624], [7.906, 3.959, 11.818], [2.024, 6.709, 6.281], [6.22, 2.295, 6.019], [6.49, 9.203, 6.566], [7.465, 2.416, 8.335], [5.609, 8.139, 7.422], [10.291, 7.279, 10.297], [2.268, 9.375, 6.241], [1.283, 2.609, 10.326], [5.518, 10.246, 5.832], [4.823, 5.466, 24.097], [1.844, 9.417, 14.973], [7.308, 10.715, 22.329], [8.783, 3.716, 23.716], [4.852, 7.055, 19.696], [5.857, 8.989, 20.513], [0.647, 3.801, 18.124], [2.058, 3.712, 22.33], [4.825, 8.964, 24.094], [7.305, 3.717, 22.334], [10.03, 3.724, 22.129], [4.826, 1.965, 24.094], [5.838, 3.691, 18.393], [6.193, 5.466, 22.624], [4.783, 10.718, 22.137], [3.575, 5.502, 19.863], [9.168, 8.803, 19.752], [2.058, 7.212, 22.333], [2.383, 1.96, 24.144], [10.078, 1.968, 24.082], [7.781, 9.21, 17.247], [0.944, 5.463, 22.616], [0.501, 2.037, 20.419], [7.637, 8.967, 24.145], [2.382, 5.46, 24.146], [7.372, 5.181, 16.728], [9.175, 5.842, 19.274], [5.884, 2.019, 20.46], [1.63, 5.589, 17.358], [0.947, 8.962, 22.613], [4.779, 7.218, 22.138], [10.443, 8.796, 16.754], [0.966, 8.988, 20.552], [8.388, 0.653, 19.512], [7.36, 9.333, 19.189], [3.439, 2.377, 19.341], [10.437, 10.64, 19.863], [0.948, 1.962, 22.612], [7.638, 1.965, 24.144], [5.933, 0.305, 18.335], [3.094, 4.192, 16.882], [9.07, 10.53, 16.551], [4.589, 3.826, 20.072], [2.383, 8.964, 24.144], [10.554, 0.616, 17.838], [7.307, 7.215, 22.334], [2.06, 10.713, 22.327], [5.181, 0.522, 15.568], [6.871, 7.372, 18.788], [1.314, 7.13, 18.585], [10.076, 5.468, 24.09], [10.186, 3.874, 19.933], [10.078, 8.964, 24.085], [8.784, 7.214, 23.717], [4.778, 3.721, 22.139], [10.03, 7.217, 22.128], [7.636, 5.465, 24.147], [3.528, 3.712, 23.723], [8.784, 10.714, 23.714], [6.195, 1.965, 22.622], [10.034, 10.716, 22.128], [3.53, 10.712, 23.72], [7.851, 1.438, 12.7], [7.31, 5.331, 18.763], [8.394, 8.052, 14.825], [5.058, 4.463, 16.508], [3.53, 7.212, 23.723], [6.196, 8.966, 22.622], [7.108, 1.985, 18.659], [6.112, 5.39, 20.468], [0.797, 5.405, 20.577], [10.448, 7.233, 20.026], [3.553, 0.462, 16.859], [2.083, 2.014, 17.579], [8.288, 3.518, 19.352], [5.102, 8.852, 15.681], [8.263, 9.905, 13.36], [2.221, 8.978, 17.432], [6.564, 7.437, 16.231], [1.749, 7.032, 11.769], [9.177, 3.802, 15.916], [3.844, 8.599, 18.905], [2.128, 10.669, 19.065], [4.225, 10.728, 19.835], [10.49, 7.606, 15.055], [4.301, 0.533, 13.684], [3.557, 7.545, 14.2], [5.407, 2.507, 15.978], [7.206, 10.629, 15.114], [10.052, 10.651, 14.69], [1.448, 1.65, 15.483], [8.248, 1.836, 16.978], [5.136, 6.108, 17.834], [10.514, 5.735, 16.244]]}, "run_times": ["melt and quench of 2 cells with the learned potential PET-MAD, 64 runs (166 atoms): 2,033 to 5,588 s each on 4 vCPUs (AMD EPYC, Intel Xeon).", "r²SCAN relaxation, 128 runs (166 atoms): 487 to 14,001 s each on 16 vCPUs (AMD EPYC, Intel Xeon).", "HSE06 single point, 4 runs (166 atoms): 531 to 1,068 s each on 16 vCPUs (AMD EPYC, Intel Xeon)."]}